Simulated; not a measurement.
{"formula": "CsUTaO6", "space_group": "Imma", "property": "orbital make-up of the electronic states", "method": {"name": "r²SCAN, with Löwdin's projections of the states", "program": "our DFT code", "known_error": "In our tests on 61 crystals, our DFT code and VASP agreed within 0.05 eV on a centre and 1 point on a share nine times in ten, but another choice of orbitals often changes a share by 10 to 60% of itself, and typically moves a centre by 0.1 eV, or by 0.3 for an early metal's d and 0.7 for a metal's p."}, "notes": ["Our DFT code projects the states on free atoms' orbitals, made orthogonal by Löwdin's method, and our own script averages over energy, so counts and shares are approximate.", "A shell's centre is the mean energy of the middle 80% of its filled states, over all its element's atoms, and its marks are the means around their 10% and 90% points. Its count includes its share of the bonds, so a formally empty shell has one too.", "What a shell has below the lowest energy that is counted, as in the 2s bands of N, O and F, is left out, so its count can be short.", "Energies are from the valence-band top, and states are counted down to −12 eV, or −17 for Cs 5p. A shell may have gaps between its marks, so its centre is a mean and needn't be a level. Weight in a distant band can pull a mark far out, and the centre too.", "In reality the 5f states of U are much changed by spin–orbit coupling and by correlation, which are left out, so their figures are only a rough guide.", "The shares of the highest filled and the lowest empty state are means over any states that are degenerate with them. Those within 0.3 eV can differ, since a flatter band nearby can outweigh that state.", "The rest of the states lies in shells that aren't named, such as most elements' outer s, or in no orbital, as between the atoms. Most metals' empty p shells aren't projected on, so their neighbours' counts and shares take in part of that weight.", "The empty d shell of Cs isn't projected on, so the other atoms' shares take in part of that weight.", "The d shell of U is wide enough to take in part of the neighbours' states, so its weight in the filled states can be too high.", "These states are calculated without spin–orbit coupling, which would split Cs 5p and Ta 5d.", "The remaining notes are on the crystal's structure and ground state.", "Where empty 5f levels set the gap, that in r²SCAN can be far narrower than a hybrid functional's, and we haven't tested it against measurement.", "With spin–orbit coupling a gap in r²SCAN is usually too narrow, so it needn't be nearer the real one than the gap without."], "structure": {"cell": {"a": 7.454, "b": 7.857, "c": 10.76}, "sites": [["Cs", "4e", 0, 0.25, 0.6132], ["U", "4a", 0, 0, 0], ["Ta", "4c", 0.25, 0.25, 0.25], ["O", "4e", 0, 0.25, 0.3044], ["O", "4e", 0, 0.25, 0.9264], ["O", "16j", 0.1949, 0.0695, 0.1254]], "relaxed_in": "r²SCAN", "starting_structure": "a calculated one from the Alexandria database"}, "values": {"filled_shells": {"Cs 5p": {"electrons_per_atom": 6.0, "centre_eV": -6.62, "lower_mark_eV": -6.7, "upper_mark_eV": -6.3}, "U 6d": {"electrons_per_atom": 1.7, "centre_eV": -3.32, "lower_mark_eV": -4.8, "upper_mark_eV": -1.6}, "U 5f": {"electrons_per_atom": 2.4, "centre_eV": -2.04, "lower_mark_eV": -3.4, "upper_mark_eV": -0.7}, "Ta 5d": {"electrons_per_atom": 2.3, "centre_eV": -3.57, "lower_mark_eV": -4.9, "upper_mark_eV": -1.8}, "O 2p": {"electrons_per_atom": 4.7, "centre_eV": -2.17, "lower_mark_eV": -4.2, "upper_mark_eV": -0.5}}, "shares_within_0.3_eV_of_the_valence_band_top_percent": {"O 2p": 89, "U 5f": 5, "the rest": 6}, "shares_within_0.3_eV_of_the_conduction_band_bottom_percent": {"U 5f": 99}, "shares_of_the_highest_filled_state_percent": {"O 2p": 89, "U 5f": 6, "the rest": 5}, "shares_of_the_lowest_empty_state_percent": {"U 5f": 99, "O 2p": 1}}, "ground_state": {"method": "r²SCAN", "program": "our DFT code", "energy_above_hull_meV_per_atom": 0, "magnetic_order": "none"}, "notes_on_the_results": {"notes": ["The highest energy at which Cs 5p holds most of the states is −6.46 eV, and the next band begins 1.10 eV above that."]}, "run_times": {"this_property": ["Our DFT code, r²SCAN single point with density of states (18 atoms, 4×4×4 k-mesh, 9×9×9 k-mesh for the density of states): 27 s on 16 vCPUs (Intel Xeon)."]}}